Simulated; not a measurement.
{"formula": "AgVO3", "space_group": "C2/c", "property": "effective masses", "method": {"name": "r²SCAN without spin–orbit coupling or phonons, as the bare bands' conductivity masses, averaged over each edge's carriers at 300 K", "program": "The DFT code and BoltzTraP2 26.3.1", "known_error": "In our tests against HSE06 with spin–orbit coupling, r²SCAN's mean masses were 8% off for the electrons of 12 semiconductors and 13% off for the holes of nine, which were mostly too light."}, "notes": ["A carrier's mass is the harmonic mean over directions.", "The distance to the next band is the least at one k-point, among the states within 0.1 eV of the edge.", "Coordinates of k are in the reciprocal axes of the conventional cell.", "The remaining notes are on the crystal's structure and ground state.", "A crystal with this formula and space group has been made, but this one began from another, predicted structure, and needn't have the same arrangement of atoms.", "r²SCAN puts Cu's and Ag's filled d levels too high, so such a compound's gap is typically 0.8 to 1.5 eV too narrow, and can close."], "values": {"electron_mass_mₑ": 2.7, "electron_masses_by_direction_mₑ": {"at 7° from the normal to the ab plane": 1.6, "along b": 3.4, "at 7° from a": 4.7}, "electron_density_of_states_mass_mₑ": 4.3, "effective_density_of_conduction_states_at_300_K_per_cm3": 2.3e+20, "conduction_bottom_at": "near k = (1.13, 0, −0.32)", "distance_to_the_next_conduction_band_eV": 0.03, "hole_mass_mₑ": 2.2, "hole_masses_by_direction_mₑ": {"at 25° from [101]": 1.2, "at 11° from [10−1]": 3.7, "along b": 4.4}, "hole_density_of_states_mass_mₑ": 2.3, "effective_density_of_valence_states_at_300_K_per_cm3": 8.8e+19, "valence_top_at": "Γ", "distance_to_the_next_valence_band_eV": 0.2}, "structure": {"cell": {"a": 10.722, "b": 9.979, "c": 5.77, "beta": 110.76}, "sites": [["Ag", "4e", 0, 0.0883, 0.25], ["Ag", "4e", 0, 0.7588, 0.25], ["V", "8f", 0.185, 0.4167, 0.234], ["O", "8f", 0.1306, 0.2628, 0.1414], ["O", "8f", 0.1314, 0.4674, 0.48], ["O", "8f", 0.1491, 0.0815, 0.6573]], "relaxed_in": "r²SCAN", "starting_structure": "a calculated one from the Alexandria database"}, "ground_state": {"method": "r²SCAN", "program": "dft", "energy_above_hull_meV_per_atom": 5, "magnetic_order": "none"}, "notes_on_the_results": {"notes": ["The remaining notes are on the crystal's structure and ground state.", "The crystal lies 5 meV per atom above another structure of this formula, one from the Materials Project in space group Cm."]}, "run_times": {"this_property": ["r²SCAN single point with band energies, 6 runs (20 atoms, 36 k-points): from 8 s (bands at 50 k-points) to 38 s (bands at 260 k-points) on 16 vCPUs, summing to 2.2 min.", "r²SCAN single point with band energies (20 atoms, 36 k-points, bands at 1 k-point): 9 s on 4 vCPUs (Intel Xeon).", "BoltzTraP2, band interpolation and Boltzmann transport (20 atoms, 9 bands, 611 irreducible k-points): 29 s on 4 vCPUs (Intel Xeon).", "Together these used 38 vCPU-minutes."]}}